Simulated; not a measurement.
{"formula": "La3Pt3Zn", "space_group": "Cmcm", "property": "electric field gradients and quadrupole couplings", "method": {"name": "r²SCAN", "program": "dft", "known_error": "These runs use's own PAW data, which differ from the ground state's."}, "notes": ["The gradients are for atoms at rest. Vzz is the tensor's principal value of largest size. A coupling is the size of eQVzz/h, for the isotope's tabulated quadrupole moment Q (Stone, IAEA, INDC(NDS)-0833, 2021). A site's number counts its element's sites in the structure's order.", "Spin–orbit coupling is left out, which can move the gradients at and beside Pt. In our tests it moved some heavy elements' by next to nothing, and Bi's in Bi₂Se₃ by over half."], "caution": "Some of these results are doubtful; see the notes after them.", "structure": {"cell": {"a": 4.271, "b": 10.832, "c": 14.384}, "sites": [["La", "4c", 0, 0.0268, 0.25], ["La", "8f", 0, 0.2959, 0.1059], ["Pt", "4c", 0, 0.7521, 0.25], ["Pt", "8f", 0, 0.4202, 0.5881], ["Zn", "4a", 0, 0, 0]], "relaxed_in": "r²SCAN", "starting_structure": "a guess, made by putting other elements into another crystal's structure, and relaxing or resizing it with learned potentials"}, "values": {"sites": {"La1": {"Vzz_1e21_V_per_m2": 3.44, "asymmetry": 0.21, "isotope": "139La", "quadrupole_coupling_size_MHz": 17.1, "highest_NQR_line_MHz": 3.66}, "La2": {"Vzz_1e21_V_per_m2": 7.59, "asymmetry": 0.19, "isotope": "139La", "quadrupole_coupling_size_MHz": 37.8, "highest_NQR_line_MHz": 8.07}, "Pt1": {"Vzz_1e21_V_per_m2": 20.7, "asymmetry": 0.13, "Vzz_axis": "along a"}, "Pt2": {"Vzz_1e21_V_per_m2": 30.7, "asymmetry": 0.06, "Vzz_axis": "at 89° to its shortest bond (to Zn)"}, "Zn": {"Vzz_1e21_V_per_m2": 10.2, "asymmetry": 0.24, "isotope": "67Zn", "quadrupole_coupling_size_MHz": 30.1, "highest_NQR_line_MHz": 8.93}}}, "ground_state": {"method": "r²SCAN", "program": "dft", "energy_above_hull_meV_per_atom": 61, "magnetic_order": "none"}, "notes_on_the_results": {"notes": ["By Löwdin's projections in the DFT code, Pt1's d orbitals hold 8.93 electrons, and dxy + dx²−y² − (dxz + dyz)/2 − dz² is −0.01, with z along the axis of Vzz; Pt2's d orbitals hold 9.09 electrons, and dxy + dx²−y² − (dxz + dyz)/2 − dz² is +0.01, with z along the axis of Vzz. These counts move charge from anions to cations, so they compare only between sites with like neighbours, and to about 0.03 electron. A positive imbalance makes Vzz more positive, but uneven p orbitals, which aren't counted, often outweigh it.", "The gradient at Pt1 and Pt2 is what is left of large parts that cancel.", "At La1, La2 and Zn, a coarser mesh of k-points may change the gradient by up to a quarter, or by 0.04 × 10²¹ V/m² where it is small.", "We haven't compared a gradient at Pt1 and Pt2 with measurement, so the known error doesn't cover it."]}, "run_times": {"this_property": ["r²SCAN single point with electric field gradients (14 atoms, 648 k-points): 7.3 min on 4 vCPUs (Intel Xeon).", "r²SCAN single point with electric field gradients on a coarser k-mesh as a check (14 atoms, 288 k-points): 96 s on 4 vCPUs (Intel Xeon).", "r²SCAN single point (14 atoms, 288 k-points): 36 s on 16 vCPUs (Intel Xeon).", "Together these used 45 vCPU-minutes."]}}